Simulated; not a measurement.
{"material": "amorphous Fe₅₆Nb₁₆Si₁₆P₁₂", "nominal_atomic_percent": {"Fe": 56.0, "Nb": 16.0, "P": 12.0, "Si": 16.0}, "how_its_cells_were_made": "The learned potential PET-OMat-S 1.0 cooled 4 melts of about 100 atoms (starting temperature 1700 to 2000 K) at 18 to 22 K/ps, with its pressure corrected to DFT's, to 45% of their starting temperature, and then to 300 K in a few ps. VASP, in r²SCAN at one k-point, with collinear spin from a ferromagnetic start, then relaxed each glass's atoms and volume at 0 K. So fast a quench leaves more disorder than a real glass has, and the composition may really crystallise or unmix.", "cell": "Number 1 of 4. One cell's values scatter about the glass's.", "atoms_in_the_cell": {"Fe": 56, "Nb": 16, "P": 12, "Si": 16}, "structure": {"method": "A learned potential's quench, relaxed in r²SCAN by VASP.", "cubic_cell_side_angstrom": 10.873, "positions_angstrom": {"Fe": [[6.36, 5.11, 3.61], [3.76, 6.36, 6.7], [4.86, 9.88, 1.66], [6.73, 7.32, 0.84], [9.92, 8.14, 5.4], [1.65, 7.24, 5.34], [9.96, 8.63, 10.09], [5.36, 3.85, 9.5], [3.52, 2.14, 8.99], [4.71, 2.28, 0.67], [3.96, 10.38, 3.92], [2.97, 8.99, 10.84], [2.19, 1.67, 0.36], [0.02, 6.32, 10.26], [7.12, 7.59, 8.71], [7.23, 2.37, 4.71], [3.22, 2.26, 6.42], [0.53, 9.57, 6.49], [0.39, 2.61, 3.07], [4.74, 4.01, 5.46], [3.87, 8.27, 5.21], [5.4, 7.78, 3.12], [0.94, 4.87, 3.99], [3.12, 8.24, 2.7], [3.03, 1.5, 2.76], [7.03, 9.97, 7.68], [7.83, 4.53, 8.34], [8.23, 10.05, 4.77], [10.38, 6.97, 3.43], [5.91, 6.67, 5.41], [2.42, 6.25, 0.48], [6.85, 3.09, 2.26], [1.09, 10.5, 10.44], [0.32, 7.19, 7.7], [8.56, 6.17, 6.61], [0.07, 1.77, 9.09], [7.88, 5.28, 1.53], [2.0, 4.84, 6.27], [1.25, 9.1, 3.83], [9.55, 9.26, 2.79], [9.32, 4.52, 10.39], [8.02, 9.3, 0.84], [0.74, 8.41, 1.26], [1.49, 0.89, 4.7], [8.9, 3.39, 6.4], [5.57, 1.05, 9.46], [10.71, 2.06, 0.64], [9.18, 8.75, 7.77], [0.47, 0.19, 2.47], [5.57, 1.17, 2.79], [5.97, 9.35, 5.1], [2.06, 5.63, 8.63], [0.4, 3.05, 5.74], [1.11, 3.9, 10.25], [5.88, 5.55, 7.63], [1.77, 0.62, 7.62]], "Nb": [[7.85, 7.35, 3.57], [7.3, 2.86, 10.61], [3.7, 5.77, 3.94], [10.51, 4.53, 8.03], [10.8, 5.08, 1.57], [4.43, 6.62, 9.47], [5.5, 9.33, 9.88], [9.01, 4.49, 3.98], [8.37, 0.18, 9.61], [2.75, 8.68, 7.91], [6.24, 2.44, 7.43], [5.13, 5.07, 1.21], [4.56, 10.83, 7.11], [2.48, 3.9, 1.89], [8.53, 1.01, 2.41], [9.39, 0.77, 6.69]], "P": [[9.57, 2.11, 4.56], [3.39, 10.75, 9.42], [1.61, 7.68, 9.77], [10.39, 10.38, 4.62], [3.38, 4.26, 10.42], [8.81, 2.48, 8.57], [2.55, 10.02, 5.75], [9.96, 10.56, 0.73], [10.72, 10.33, 8.46], [9.05, 3.33, 1.59], [6.87, 0.49, 5.96], [4.69, 3.4, 3.08]], "Si": [[6.87, 9.8, 2.87], [6.53, 0.43, 0.69], [1.64, 3.07, 7.92], [4.9, 1.6, 4.97], [2.51, 10.32, 1.78], [10.64, 5.76, 5.71], [9.24, 7.23, 1.16], [3.96, 4.2, 7.69], [4.46, 7.6, 0.95], [7.01, 4.56, 5.82], [5.25, 8.18, 7.34], [7.62, 8.18, 6.15], [2.48, 3.21, 4.45], [6.91, 5.57, 10.16], [9.12, 6.55, 8.89], [1.64, 6.59, 2.69]]}}, "density": {"method": "The volume that VASP's r²SCAN gave after the learned potential's quench.", "known_error": "Against 31 measured amorphous metals it was 3% high on average, and its root-mean-square error in a change was 9%.", "g_per_cm3": 7.02}}